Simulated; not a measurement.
{"formula": "Ca4Mg3FeSi8O24", "space_group": "P1", "property": "relaxed structure and formation energy", "method": {"name": "r²SCAN+U (U = 2.5 eV on Fe)", "program": "dft", "known_error": "On oxides and halides with a U in our tests, it missed measured formation enthalpies by 0.03 eV per atom and volumes by 1% on average. Its competing phases and elements may have used any of our builds. Put on one zero, their energies agreed within 0.13 meV per atom in nine of ten, but about one magnetic run in fifty ended in another state."}, "notes": ["A learned potential took the relaxation's first steps, and DFT finished it. No distortion of lower symmetry was looked for, except any that an order of spins or orbitals brings, so the crystal may be unstable against one.", "The hull is built from a list of measured and predicted phases of these elements, in the same method. Most of those were relaxed by a learned potential and then loosely by DFT, which in a few left the potential's cell as it was.", "The energies of the metals with a U, and of O₂, F₂ and Cl₂, each have a shift that is fitted to measured formation enthalpies.", "A label such as Ca1 counts that element's sites, in the structure's order.", "Our list of phases has no other structure of this formula, so none was compared.", "The relaxed crystal is itself among the listed phases, one from the Materials Project.", "In our tests on oxides, the gap in r²SCAN with a U missed measured ones by 0.5 eV on average, and was about as often too wide as too narrow.", "r²SCAN+U can choose the wrong magnetic order, or give one to a crystal that really has none."], "caution": "Some of these results are doubtful; see the notes after them.", "values": {"formation_energy_eV_per_atom": -3.194, "energy_above_hull_meV_per_atom": 0, "band_gap_eV": 3.45, "density_g_per_cm3": 3.37, "volume_Å3_per_atom": 11.07, "magnetic_order": "ferromagnetic", "kind_of_order_is_decided_in_this_method": false, "net_moment_μB_per_formula_unit": 4.0, "dimensions_of_bonding": 3, "is_polar": true, "nearest_neighbours_Å": {"Si–O": 1.59, "Mg–O": 2.04, "Fe–O": 2.05, "Ca–O": 2.32}, "neighbours": {"Ca1, Ca2, Ca3 and Ca4": "8 O at 2.32 to 2.77 Å", "Mg1, Mg2 and Mg3": "6 O at 2.04 to 2.13 Å [MgO₆ octahedron, angles 81 to 94°]", "Fe": "6 O at 2.05 to 2.19 Å [FeO₆ octahedron, angles 81 to 94°]", "Si1, Si2, Si3, Si4, Si5, Si6, Si7 and Si8": "4 O at 1.59 to 1.69 Å [SiO₄ tetrahedron, angles 103 to 119°]", "O1, O4, O12 and O17": "1 Si at 1.60 Å, 2 Mg at 2.06 to 2.13 Å and 1 Ca at 2.36 Å", "O2, O8, O9, O14, O15 and O21": "1 Si at 1.59 Å, 1 Mg at 2.04 to 2.06 Å and 1 Ca at 2.33 to 2.34 Å", "O3 and O20": "1 Si at 1.59 Å, 1 Fe at 2.05 to 2.12 Å and 1 Ca at 2.32 to 2.36 Å", "O5, O13, O16 and O24": "1 Si at 1.60 to 1.61 Å, 1 Mg at 2.06 to 2.12 Å, 1 Fe at 2.13 to 2.19 Å and 1 Ca at 2.34 to 2.37 Å", "O6, O7, O10, O11, O18, O19, O22 and O23": "2 Si at 1.67 to 1.69 Å (135 to 138° apart) and 2 Ca at 2.55 to 2.77 Å"}, "shortest_distances_of_other_pairs_Å": {"Ca–Si": 3.08, "Mg–Mg": 3.09, "Mg–Fe": 3.09, "Si–Si": 3.11, "Ca–Fe": 3.19, "Mg–Si": 3.21, "Ca–Mg": 3.22, "Fe–Si": 3.26}, "lowest_mixture_of_other_formulas": [{"formula": "CaMgSi2O6", "space_group": "C2/c", "share_of_atoms": 0.75, "formation_energy_eV_per_atom": -3.283, "structure_is_from": "the Materials Project"}, {"formula": "CaFeSi2O6", "space_group": "C2/c", "share_of_atoms": 0.25, "formation_energy_eV_per_atom": -2.93, "structure_is_from": "the Materials Project"}], "energy_above_that_mixture_meV_per_atom": 0}, "structure": {"cell": {"a": 5.262, "b": 6.609, "c": 13.271, "alpha": 90.67, "beta": 101.31, "gamma": 101.54}, "sites": [["Ca", "1a", 0, 0, 0], ["Ca", "1a", 0.1991, 0.3969, 0.7018], ["Ca", "1a", 0.4931, 0.9942, 0.5006], ["Ca", "1a", 0.7003, 0.3942, 0.1991], ["Mg", "1a", 0.3057, 0.6054, 0.3041], ["Mg", "1a", 0.3957, 0.7893, 0.8969], ["Mg", "1a", 0.8039, 0.6058, 0.8061], ["Fe", "1a", 0.8954, 0.7893, 0.3967], ["Si", "1a", 0.0589, 0.5053, 0.0408], ["Si", "1a", 0.1409, 0.8908, 0.6637], ["Si", "1a", 0.2375, 0.0771, 0.2523], ["Si", "1a", 0.4658, 0.3181, 0.9474], ["Si", "1a", 0.5558, 0.5023, 0.5421], ["Si", "1a", 0.6418, 0.8888, 0.1587], ["Si", "1a", 0.7332, 0.0778, 0.7551], ["Si", "1a", 0.9647, 0.3175, 0.4483], ["O", "1a", 0.0595, 0.6703, 0.9532], ["O", "1a", 0.0836, 0.585, 0.1565], ["O", "1a", 0.1179, 0.8053, 0.5492], ["O", "1a", 0.1407, 0.7263, 0.7515], ["O", "1a", 0.2405, 0.9024, 0.3348], ["O", "1a", 0.2668, 0.3268, 0.5185], ["O", "1a", 0.288, 0.3658, 0.0347], ["O", "1a", 0.3357, 0.0861, 0.9069], ["O", "1a", 0.3648, 0.3095, 0.293], ["O", "1a", 0.4153, 0.031, 0.1649], ["O", "1a", 0.4285, 0.0674, 0.6865], ["O", "1a", 0.4715, 0.4941, 0.8652], ["O", "1a", 0.5476, 0.6654, 0.4538], ["O", "1a", 0.5857, 0.5822, 0.658], ["O", "1a", 0.6164, 0.8106, 0.0429], ["O", "1a", 0.6354, 0.72, 0.2443], ["O", "1a", 0.7277, 0.9008, 0.8368], ["O", "1a", 0.7703, 0.3295, 0.0168], ["O", "1a", 0.7841, 0.3634, 0.5342], ["O", "1a", 0.8353, 0.0849, 0.4076], ["O", "1a", 0.8652, 0.3095, 0.7959], ["O", "1a", 0.9105, 0.0299, 0.6677], ["O", "1a", 0.9316, 0.0628, 0.184], ["O", "1a", 0.9707, 0.4906, 0.3643]], "relaxed_in": "r²SCAN+U (U = 2.5 eV on Fe)", "before_relaxation": {"source": "a calculated one from the Materials Project", "space_group": "P1", "cell": {"a": 5.322, "b": 6.712, "c": 13.398, "alpha": 90.4, "beta": 101.16, "gamma": 101.73}, "sites": [["Ca", "1a", 0, 0, 0], ["Ca", "1a", 0.2007, 0.4018, 0.7011], ["Ca", "1a", 0.4989, 0.9982, 0.4993], ["Ca", "1a", 0.7004, 0.4011, 0.2004], ["Mg", "1a", 0.3044, 0.6089, 0.3042], ["Mg", "1a", 0.3968, 0.7936, 0.897], ["Mg", "1a", 0.8039, 0.6079, 0.8043], ["Fe", "1a", 0.8966, 0.7941, 0.3968], ["Si", "1a", 0.0596, 0.5075, 0.0403], ["Si", "1a", 0.1416, 0.8952, 0.6619], ["Si", "1a", 0.2353, 0.0821, 0.2529], ["Si", "1a", 0.4664, 0.3212, 0.9472], ["Si", "1a", 0.5588, 0.5063, 0.5412], ["Si", "1a", 0.6406, 0.8945, 0.1599], ["Si", "1a", 0.7341, 0.0808, 0.7539], ["Si", "1a", 0.9675, 0.3224, 0.4478], ["O", "1a", 0.0599, 0.6724, 0.9523], ["O", "1a", 0.0852, 0.586, 0.156], ["O", "1a", 0.1177, 0.8154, 0.5467], ["O", "1a", 0.1408, 0.7292, 0.7493], ["O", "1a", 0.2367, 0.9063, 0.3352], ["O", "1a", 0.2693, 0.3329, 0.5176], ["O", "1a", 0.2864, 0.3678, 0.0338], ["O", "1a", 0.3372, 0.0897, 0.9078], ["O", "1a", 0.3637, 0.3131, 0.2928], ["O", "1a", 0.4145, 0.0349, 0.1663], ["O", "1a", 0.4311, 0.0683, 0.6843], ["O", "1a", 0.4723, 0.4972, 0.8647], ["O", "1a", 0.5512, 0.6701, 0.4531], ["O", "1a", 0.5857, 0.5855, 0.6568], ["O", "1a", 0.6153, 0.8162, 0.0443], ["O", "1a", 0.6374, 0.7263, 0.2463], ["O", "1a", 0.7283, 0.9045, 0.8362], ["O", "1a", 0.7697, 0.3341, 0.0169], ["O", "1a", 0.7874, 0.3689, 0.5341], ["O", "1a", 0.8358, 0.0919, 0.408], ["O", "1a", 0.8635, 0.3122, 0.7931], ["O", "1a", 0.9139, 0.0342, 0.6672], ["O", "1a", 0.9308, 0.0675, 0.184], ["O", "1a", 0.9722, 0.4939, 0.3631]]}}, "notes_on_the_results": {"notes": ["Another state ties with parallel spins, which are shown by convention.", "The lowest orders that were compared lie within 1 meV per magnetic atom of each other, so in this method the crystal would order only below about 10 K, if at all, unless other pairs of spins couple more strongly.", "Through their 8 O, Ca1 and Ca2 each share edges with 2 Ca, 3 Mg and 4 Si, and corners with 4 Si. Through its 8 O, Ca3 shares edges with 2 Ca, 1 Mg, 2 Fe and 4 Si, and corners with 4 Si. Through its 8 O, Ca4 shares edges with 2 Ca, 2 Mg, 1 Fe and 4 Si, and corners with 4 Si. Through its 6 O, Mg1 shares edges with 3 Ca and 2 Fe, and corners with 6 Si. Through their 6 O, Mg2 and Mg3 each share edges with 3 Ca and 2 Mg, and corners with 6 Si. Through its 6 O, Fe shares edges with 3 Ca and 2 Mg, and corners with 6 Si. Through its 4 O, each Si shares edges with 2 Ca, and corners with 2 Ca, 1 to 3 Mg, 0 to 2 Fe and 2 Si (Si–O–Si 135 to 138°).", "The formation energy is relative to fcc Ca, hcp Mg, Fe's fitted energy, diamond Si and O₂'s fitted energy.", "The magnetic order is undecided, since the lowest states are too close to rank with confidence.", "Occupations of the d shells' natural orbitals, out of 1 for each spin, with U = 2.5 eV on Fe: Fe, majority 1.00 × 3, 0.99 × 2 and minority 0.99, 0.11, 0.08, 0.03 × 2.", "The electrons with a U may settle in several states, and this is the lowest that a search found in this cell.", "Whether the band gap is direct is left open, since the calculated cell is nearly 2 copies of a smaller one, whose bands it folds together."]}, "run_times": {"relaxation_and_ground_state": ["The learned potential PET-OMat, first guess at the structure, which DFT may not use (40 atoms): 13 s on 4 vCPUs (AMD EPYC).", "r²SCAN+U single point, 5 runs (40 atoms, spin-polarised): from 60 s to 3.6 min (both of those: 24 k-points) on 4 vCPUs (Intel Xeon), summing to 9.2 min.", "r²SCAN+U single point, 16 runs: from 14 s (40 atoms, 24 k-points, light settings) to 2.2 min (40 atoms, 96 k-points, spin-polarised) on 16 vCPUs (AMD EPYC), summing to 13 min.", "r²SCAN+U single point (80 atoms, 48 k-points, spin-polarised): 10 s on one H100 GPU.", "r²SCAN+U search for the lowest filling of the orbitals, 2 runs (40 atoms, 6 k-points, spin-polarised, light settings): 62 s to 13 min each on 4 vCPUs.", "r²SCAN+U relaxation (40 atoms, 24 k-points, spin-polarised, 6 steps): 50 s on 16 vCPUs (AMD EPYC).", "r²SCAN+U single point with band energies, 2 runs (40 atoms, 96 k-points, spin-polarised): 9 s (bands at 97 k-points) and 9 s (bands at 107 k-points) on one H100 GPU.", "r²SCAN+U single point with band energies (40 atoms, 96 k-points, bands at 15 k-points, spin-polarised): 76 s on 16 vCPUs (AMD EPYC).", "Together these used 5.6 vCPU-hours and 28 s of an H100."]}}